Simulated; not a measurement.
{"formula": "HfZn2", "space_group": "Fd-3m", "property": "relaxed structure and ground state", "method": {"name": "RPBE", "program": "dft", "in_general": "The crystal is relaxed with density functional theory in a plane-wave PAW code, using RPBE, a GGA functional, with spin. DFT starts from a learned potential's guess (PET-MAD or PET-OMat) where that lies near the starting structure, and from the starting structure too where the guess goes far. A few collinear magnetic orders are tried wherever a moment survives, and the relaxation keeps the starting symmetry unless such an order lowers it. All this is at 0 K, for perfectly ordered crystals, without zero-point energy, spin–orbit coupling, a Hubbard U or long-range dispersion forces."}, "values": {"volume_Å3_per_atom": 17.06, "density_g_per_cm3": 10.03, "formation_energy_eV_per_atom": -0.199, "band_gap_eV": 0.0, "magnetic_order": "ferromagnetic", "net_spin_moment_μB_per_formula_unit": 0.85, "largest_atomic_spin_moment_μB": 0.5}, "structure": {"origin_choice": 2, "cell": {"a": 7.426}, "sites": [["Hf", "8a", 0.125, 0.125, 0.125], ["Zn", "16d", 0.5, 0.5, 0.5]], "relaxed_in": "RPBE", "starting_structure": "a measured one from the Crystallography Open Database", "before_relaxation": {"space_group": "Fd-3m", "origin_choice": 2, "cell": {"a": 7.32}, "sites": [["Hf", "8a", 0.125, 0.125, 0.125], ["Zn", "16d", 0.5, 0.5, 0.5]]}}, "measured": ["Measured at an unlisted temperature: a = 7.320 Å (Zeitschrift für Naturforschung B 36, 1547, 1981; COD 7221109). The relaxed volume is 4.4% larger."], "notes_on_the_results": {"notes": ["Relaxed HfZn₂: space group Fd-3m, 6 atoms in the primitive cell, 17.06 Å³ per atom, 10.03 g/cm³", "Neighbours: Hf has 12 Zn at 3.08 Å and 4 Hf at 3.22 Å. Zn has 6 Zn at 2.63 Å and 6 Hf at 3.08 Å [icosahedron].", "Formation energy: −0.199 eV per atom, from hcp Hf (space group P6_3/mmc) and hcp Zn (space group P6_3/mmc).", "Magnetism: ferromagnetic, with a net moment of 0.85 μB per formula unit (μ₀M = 0.194 T). The moments within atomic spheres, whose radii are about 0.4 of each atom's shortest bond and so grow with it, are Hf 0.50 μB.", "This is the lowest state found from seven collinear starts. On the structure relaxed from parallel spins, rougher runs with fewer k-points give the states these energies in meV per Hf, by the share of Hf–Hf pairs that are opposed: parallel, 0; 1/4 at 3.22 Å and 7/12 at 6.16 Å (0.4 μB on Hf), +18.5; 1/4 at 3.22 Å and 3/4 at 6.16 Å (0.3 μB on Hf), +20; half at 3.22 Å and half at 6.16 Å (0.2 μB on Hf), +31. With each relaxed and with the full k-points, the best other state of short period lies 18.4 meV per Hf higher. An order that turns over less often, as with two layers up and two down, or unevenly, as with one spin in four, lies closer to parallel spins, at +14.3 meV per Hf with the full k-points, but isn't counted as the best other state. The list leaves out the state without moments, which lies at +40.", "Band gap (RPBE): none, so it is a metal. The density of states at the Fermi level, averaged over about 0.1 eV, is 0.67 per eV per atom. Its spin polarisation is 33%, in favour of the minority spin."]}, "run_times": {"this_calculation": ["RPBE single point, 10 runs: from 3 s (6 atoms, 7×7×7 k-mesh, light settings) to 93 s (12 atoms, 216 k-points, spin-polarised, light settings) on 4 vCPUs (Intel Xeon), summing to 4.5 min.", "RPBE single point, 4 runs (spin-polarised): from 11 s (12 atoms, 512 k-points) to 81 s (24 atoms, 256 k-points) on 16 vCPUs, summing to 2.1 min.", "RPBE relaxation (6 atoms, 432 k-points, spin-polarised, 5 steps): 54 s on 4 vCPUs (Intel Xeon).", "RPBE relaxation, 2 runs (spin-polarised, 5 steps): 31 s (12 atoms, 196 k-points) and 90 s (24 atoms, 96 k-points) on 16 vCPUs.", "RPBE single point with band energies (6 atoms, 1,024 k-points, bands at 83 k-points, spin-polarised): 38 s on 4 vCPUs (Intel Xeon).", "Together these used 90 vCPU-minutes."]}}